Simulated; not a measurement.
{"formula": "Ir2Se3", "space_group": "R-3c", "property": "dielectric response", "method": {"name": "r²SCAN perturbation theory, at 0 K", "program": "dft"}, "notes": ["In our tests on crystals that have gaps under 1.5 eV and no Pb or Bi, the electronic permittivity was up to 40% off.", "The indices and the reflectance, at normal incidence, hold well below the gap and above the vibrations, and the polarisability is by Clausius and Mossotti's relation. A single permittivity is a mean over directions, and the single index and the reflectance follow from the mean electronic permittivity. The principal indices are listed lowest first, and the birefringence is their spread.", "Tensors have x along a and y in the plane of a and b, and a Born tensor is that of the atom at its site's listed position, with a row for each direction of the field.", "The listed frequencies are harmonic, at Γ and transverse, with each degenerate set given once. Stability away from Γ wasn't calculated.", "The values leave out spin–orbit coupling."], "caution": "Some of these results are doubtful; see the notes after them.", "structure": {"cell": {"a": 6.32, "c": 16.554}, "sites": [["Ir", "12c", 0, 0, 0.1485], ["Se", "18e", 0.2967, 0, 0.25]], "relaxed_in": "r²SCAN", "starting_structure": "a calculated one from the Alexandria database"}, "values": {"static_permittivity": 20.7, "electronic_permittivity": 19.6, "ionic_permittivity": 1.15, "refractive_index": 4.43, "principal_refractive_indices": [4.402, 4.402, 4.474], "birefringence": 0.072, "reflectance_below_the_gap": 0.399, "electronic_polarisability_Å3_per_formula_unit": 19.6, "static_permittivity_tensor": [[20.5, 0, 0], [0, 20.5, 0], [0, 0, 21.2]], "electronic_permittivity_tensor": [[19.4, 0, 0], [0, 19.4, 0], [0, 0, 20.0]], "born_charges_e": [{"site": "Ir", "mean": -1.94, "tensor": [[-1.95, 0.84, 0], [-0.84, -1.95, 0], [0, 0, -1.91]]}, {"site": "Se", "mean": 1.29, "tensor": [[0.76, 0, 0], [0, 1.84, 0.73], [0, 0.64, 1.28]]}], "infrared_active_frequencies_cm-1": [126, 192, 200, 233, 243, 262], "permittivity_that_each_adds": [0.0, 0.15, 0.23, 0.0, 0.24, 0.53], "other_optical_frequencies_cm-1": [118, 137, 149, 157, 169, 191, 215, 220, 241, 253, 265, 277], "highest_polar_longitudinal_frequency_cm-1": 268}, "ground_state": {"method": "r²SCAN", "program": "dft", "energy_above_hull_meV_per_atom": 47, "magnetic_order": "none"}, "notes_on_the_results": {"notes": ["The k-mesh may be coarse for the vibrations. It wasn't refined further, since a small error in their forces would change the static permittivity by under 4%.", "The least direct gap is only 0.93 eV in r²SCAN, whose gaps are usually too narrow, so the electronic permittivity and the figures that grow with it may be too large. In our tests r²SCAN's ε∞ was 7% above measurement in GaAs, but 29% in Cu₂O, whose band edge has d states.", "Of the 1.15 that the ions add to the mean permittivity, 0.53 comes from the vibration at 262 cm⁻¹ (kinetic energy 64% Se and 36% Ir), 0.24 from that at 243 cm⁻¹ (63% Se and 37% Ir) and 0.23 from that at 200 cm⁻¹ (92% Se). The lowest vibration that adds 0.1 or more is at 192 cm⁻¹ (99% Se), and adds 0.15. The polar vibrations' mean frequency, weighted by what each adds and taken over inverse squares, is 231 cm⁻¹.", "The lowest optical vibration's kinetic energy is 84% Ir and 16% Se, and the highest one's 100% Se.", "The structure's symmetry forbids piezoelectricity.", "The remaining notes are on the crystal's structure and ground state.", "At its size, the gap in r²SCAN is typically 20 to 40% too narrow, by our tests, and can be under half the real one."], "on_the_method": {"known_error": "In our tests against measurements, in r²SCAN, electronic permittivities over 5, in transition metals' compounds, were typically 16% too high (12 crystals), and static ones from 20 to 40 were 16% off (20, mostly measured at room temperature)."}}, "run_times": {"this_property": ["r²SCAN DFPT Γ-point phonons, permittivity and Born charges with their ground state (10 atoms, 5×5×5 k-mesh, further k-points of its own for the field's response): 85 s on 16 vCPUs (Intel Xeon)."]}}